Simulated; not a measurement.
{"material": "amorphous Ca₀.₇Si₀.₃O₀.₉₅N₀.₂₄ on GaN", "family": "amorphous insulators on GaN and silicon carbide", "design": {"channel": "GaN", "host": "Ca", "guest": "Si", "share": 0.3, "nitrogen": 0.2}, "what": "one cell of amorphous Ca₀.₇Si₀.₃O₀.₉₅N₀.₂₄", "formula": "Ca37N12O51Si16", "method": "Quenched from the melt with the learned potential PET-MAD, which also gave the vibrations, and relaxed with its cell in r²SCAN (our DFT code). The gap with vibrations is from one snapshot, so its difference from the gap at rest is noisy. A gap is at Γ. It passes over one filled level for every 20 anions, and up to as many empty ones that are spread over fewer than ten atoms. The optical permittivity is from r²SCAN in VASP.", "check_against_measurements": {"summary": "Barriers for holes were compared with 18 photoemission values from three groups, mostly of simple oxides on GaN. A change of insulator within one group's values was 0.63 eV off, against 1.03 eV for predicting no change, but among the metal oxides alone it was hardly better than predicting no change. Barriers for electrons failed the same check (1.6 eV off, no better than no change), and oxynitrides, the interface's own dipole and the other properties are unchecked.", "properties": {"barrier for holes": {"bar": "missed, with an error in a change of 0.63 eV, where 0.5 was allowed and predicting no change gives 1.03", "least_change_taken_as_resolved": "0.65 eV"}}, "failed": {"barrier for electrons": "an error in a change of 1.63 eV, against a bar of 0.50 and 1.60 for predicting no change"}}, "known_limit": "Against 12 measured cases on GaN and SiC, ten of this method's conduction edges were within about 0.8 eV, as often high as low. MgO's was about 3 eV too low, and that of an oxide of Al and Ti 1.5 eV too high. So a change in the barrier for electrons between insulators was no better than predicting none.", "caveats": ["By our own rule, a cell is partly crystallised if its cations' strongest Bragg peak is over half a perfect crystal's. Glassy ones have 0.15 to 0.4 of it, and some lie between.", "The hybrid's gaps of these glasses can miss those of real films by about 2 eV either way. Silica's is 9.9 eV against a measured 8.9 (Afanas'ev and Stesmans, 2000), and MgO's barriers on GaN are 2.3 eV for holes and 0.1 for electrons, against a measured 1.2 and 2.8 (Supardan and colleagues, 2019)."], "quench_ps": 13.8, "partly_crystallised": false, "gap_ev": {"r2scan": 2.898, "hse06": 3.707, "dielectric_dependent_pbe0": 4.949, "dielectric_dependent_pbe0_with_vibrations": 4.847}, "cations": {"Ca": {"anions_around": 5.811, "median_bond_angstrom": 2.406}, "Si": {"anions_around": 4.0, "median_bond_angstrom": 1.669}}, "largest_force_left_ev_angstrom": 0.038, "structure_from_learned_potential": {"lattice_angstrom": [[11.998, 0.0, 0.0], [0.0, 11.998, 0.0], [0.0, 0.0, 11.998]], "sites_fractional": [["N", 0.217, 0.7998, 0.0739], ["O", 0.1159, 0.252, 0.6704], ["Si", 0.0866, 0.6127, 0.5846], ["O", 0.2212, 0.4211, 0.3868], ["Ca", 0.5911, 0.5341, 0.977], ["Ca", 0.6823, 0.247, 0.7949], ["Ca", 0.9437, 0.6284, 0.1161], ["Ca", 0.7235, 0.7394, 0.0583], ["O", 0.9409, 0.2421, 0.5491], ["Si", 0.9165, 0.0636, 0.7832], ["O", 0.0306, 0.3591, 0.2605], ["Ca", 0.8355, 0.4037, 0.9926], ["Si", 0.5536, 0.6036, 0.4666], ["O", 0.0184, 0.4624, 0.0568], ["Ca", 0.4933, 0.7681, 0.2353], ["Ca", 0.5941, 0.6815, 0.6913], ["Ca", 0.6818, 0.9526, 0.7909], ["O", 0.661, 0.232, 0.4431], ["O", 0.3769, 0.163, 0.2749], ["Ca", 0.2964, 0.0683, 0.5673], ["O", 0.6901, 0.9458, 0.4546], ["Ca", 0.3074, 0.4179, 0.0557], ["Si", 0.551, 0.2716, 0.023], ["Ca", 0.1977, 0.2466, 0.3006], ["O", 0.8063, 0.7571, 0.4472], ["O", 0.4874, 0.9688, 0.2351], ["Ca", 0.8513, 0.7347, 0.7825], ["Si", 0.7797, 0.4765, 0.7542], ["O", 0.763, 0.591, 0.6865], ["O", 0.0819, 0.9174, 0.4036], ["O", 0.1835, 0.6784, 0.5134], ["O", 0.6657, 0.5238, 0.4535], ["O", 0.3495, 0.9878, 0.406], ["Ca", 0.0586, 0.1152, 0.0647], ["O", 0.6764, 0.7228, 0.8709], ["O", 0.0166, 0.5273, 0.5036], ["N", 0.9531, 0.1657, 0.8762], ["O", 0.1782, 0.9972, 0.9658], ["O", 0.5038, 0.6026, 0.3388], ["Ca", 0.063, 0.8796, 0.6057], ["Ca", 0.7948, 0.9638, 0.296], ["Ca", 0.0875, 0.8319, 0.9177], ["Si", 0.4553, 0.1891, 0.7928], ["Si", 0.2274, 0.7002, 0.1776], ["N", 0.127, 0.1337, 0.4738], ["O", 0.3793, 0.9668, 0.997], ["O", 0.5595, 0.1017, 0.8162], ["N", 0.4645, 0.5619, 0.5671], ["Ca", 0.5803, 0.1518, 0.291], ["O", 0.2783, 0.4811, 0.891], ["Ca", 0.2965, 0.7019, 0.6814], ["Ca", 0.2495, 0.8376, 0.43], ["Si", 0.0461, 0.3442, 0.1231], ["O", 0.7511, 0.5461, 0.0857], ["O", 0.9322, 0.2644, 0.1014], ["O", 0.0993, 0.6834, 0.2231], ["O", 0.4518, 0.2599, 0.9211], ["O", 0.0487, 0.0938, 0.2612], ["Ca", 0.11, 0.536, 0.8488], ["Ca", 0.1527, 0.1466, 0.8191], ["O", 0.5131, 0.3896, 0.0798], ["Ca", 0.8938, 0.2225, 0.2976], ["O", 0.905, 0.4709, 0.8121], ["Ca", 0.0574, 0.8814, 0.2072], ["O", 0.5166, 0.8558, 0.819], ["O", 0.9108, 0.0551, 0.4141], ["N", 0.3367, 0.1302, 0.7535], ["O", 0.9407, 0.9722, 0.0685], ["Ca", 0.3379, 0.1546, 0.0766], ["O", 0.6897, 0.7257, 0.2576], ["N", 0.4715, 0.6335, 0.8361], ["O", 0.5957, 0.7371, 0.4962], ["Ca", 0.7799, 0.1178, 0.5334], ["Ca", 0.3223, 0.6631, 0.9576], ["O", 0.7389, 0.9358, 0.9992], ["O", 0.2585, 0.8878, 0.6305], ["Ca", 0.6048, 0.3646, 0.5517], ["O", 0.2773, 0.5845, 0.1284], ["N", 0.0144, 0.0538, 0.674], ["O", 0.7543, 0.1213, 0.2214], ["Si", 0.7022, 0.8265, 0.5121], ["Ca", 0.8037, 0.1298, 0.0431], ["Ca", 0.9385, 0.3008, 0.7317], ["Si", 0.2637, 0.9333, 0.0611], ["Ca", 0.5515, 0.969, 0.0506], ["Ca", 0.3573, 0.9498, 0.809], ["Ca", 0.0694, 0.5256, 0.324], ["O", 0.0001, 0.6983, 0.6444], ["O", 0.1911, 0.7121, 0.8312], ["N", 0.1716, 0.2793, 0.0973], ["Si", 0.046, 0.0489, 0.3898], ["Ca", 0.4095, 0.4636, 0.7598], ["O", 0.3059, 0.7331, 0.2857], ["N", 0.9097, 0.7605, 0.9827], ["Ca", 0.6694, 0.5297, 0.2549], ["N", 0.8988, 0.9301, 0.8346], ["N", 0.526, 0.7499, 0.0403], ["O", 0.8623, 0.5936, 0.312], ["Si", 0.54, 0.7449, 0.8986], ["O", 0.768, 0.3727, 0.6656], ["Ca", 0.1322, 0.3792, 0.5394], ["Si", 0.0459, 0.1622, 0.5874], ["O", 0.8885, 0.8047, 0.2433], ["O", 0.5304, 0.1614, 0.097], ["Si", 0.8735, 0.8984, 0.9731], ["Ca", 0.3291, 0.5646, 0.4061], ["O", 0.1577, 0.5285, 0.6656], ["O", 0.6813, 0.2693, 0.9839], ["Ca", 0.8371, 0.571, 0.5141], ["Si", 0.3663, 0.0247, 0.2768], ["Si", 0.8133, 0.7198, 0.3133], ["O", 0.6916, 0.4484, 0.851], ["O", 0.7258, 0.8291, 0.6443], ["O", 0.5081, 0.2918, 0.7135], ["O", 0.7924, 0.1037, 0.7251], ["N", 0.259, 0.9986, 0.1854]]}, "structure_after_r2scan": {"lattice_angstrom": [[12.165, 0.23, -0.095], [0.23, 11.56, 0.011], [-0.095, 0.011, 11.985]], "sites_fractional": [["N", 0.1986, 0.8004, 0.0927], ["O", 0.1387, 0.215, 0.6554], ["Si", 0.0779, 0.5972, 0.6183], ["O", 0.2246, 0.4149, 0.4224], ["Ca", 0.6322, 0.5187, 0.964], ["Ca", 0.7128, 0.2493, 0.777], ["Ca", 0.9479, 0.5743, 0.1378], ["Ca", 0.7327, 0.7206, 0.0769], ["O", 0.9445, 0.1976, 0.5661], ["Si", 0.8989, 0.0797, 0.7904], ["O", 0.0445, 0.4064, 0.2241], ["Ca", 0.8697, 0.377, 0.9666], ["Si", 0.5389, 0.5969, 0.4532], ["O", 0.0384, 0.4544, 0.0088], ["Ca", 0.491, 0.7582, 0.2418], ["Ca", 0.5794, 0.7018, 0.6697], ["Ca", 0.6714, 0.9731, 0.7624], ["O", 0.6515, 0.2278, 0.4433], ["O", 0.4016, 0.1827, 0.2772], ["Ca", 0.2956, 0.065, 0.5836], ["O", 0.6916, 0.9389, 0.403], ["Ca", 0.3342, 0.4257, 0.0558], ["Si", 0.5604, 0.2772, 0.0056], ["Ca", 0.2306, 0.2721, 0.2932], ["O", 0.7872, 0.7341, 0.4475], ["O", 0.4909, 0.9691, 0.2417], ["Ca", 0.8506, 0.7025, 0.8088], ["Si", 0.7412, 0.4904, 0.7274], ["O", 0.7444, 0.6117, 0.6622], ["O", 0.0801, 0.9415, 0.309], ["O", 0.1479, 0.6761, 0.5309], ["O", 0.6457, 0.5064, 0.4441], ["O", 0.341, 0.014, 0.4066], ["Ca", 0.0904, 0.0952, 0.1419], ["O", 0.6778, 0.6989, 0.8732], ["O", 0.9996, 0.504, 0.556], ["N", 0.9085, 0.2169, 0.8449], ["O", 0.175, 0.0115, 0.9874], ["O", 0.4827, 0.5812, 0.3289], ["Ca", 0.1014, 0.8574, 0.6531], ["Ca", 0.804, 0.9694, 0.2528], ["Ca", 0.0755, 0.868, 0.9172], ["Si", 0.4394, 0.2067, 0.7809], ["Si", 0.227, 0.6956, 0.1927], ["N", 0.103, 0.0258, 0.5151], ["O", 0.3699, 0.9174, 0.0036], ["O", 0.5602, 0.1468, 0.7522], ["N", 0.453, 0.5718, 0.5604], ["Ca", 0.5908, 0.1498, 0.2861], ["O", 0.3032, 0.5179, 0.9012], ["Ca", 0.3082, 0.6945, 0.6802], ["Ca", 0.2241, 0.8714, 0.4196], ["Si", 0.0726, 0.3486, 0.1002], ["O", 0.7724, 0.5173, 0.0849], ["O", 0.9681, 0.255, 0.0953], ["O", 0.1083, 0.653, 0.2396], ["O", 0.4682, 0.296, 0.8976], ["O", 0.079, 0.1693, 0.3224], ["Ca", 0.1328, 0.576, 0.8709], ["Ca", 0.1404, 0.156, 0.8461], ["O", 0.533, 0.3921, 0.0826], ["Ca", 0.9027, 0.2474, 0.2825], ["O", 0.8412, 0.491, 0.8186], ["Ca", 0.0236, 0.8243, 0.1799], ["O", 0.5524, 0.8934, 0.8727], ["O", 0.9082, 0.0641, 0.3775], ["N", 0.3348, 0.1226, 0.8101], ["O", 0.9407, 0.9809, 0.0889], ["Ca", 0.3401, 0.1437, 0.0249], ["O", 0.6782, 0.6787, 0.2589], ["N", 0.4556, 0.6988, 0.813], ["O", 0.5755, 0.739, 0.4617], ["Ca", 0.7801, 0.1026, 0.5102], ["Ca", 0.3415, 0.6967, 0.9747], ["O", 0.7416, 0.9192, 0.0662], ["O", 0.2866, 0.8818, 0.6276], ["Ca", 0.5786, 0.3555, 0.5499], ["O", 0.2988, 0.5893, 0.1404], ["N", 0.0237, 0.0323, 0.7316], ["O", 0.761, 0.1574, 0.2066], ["Si", 0.682, 0.8269, 0.4804], ["Ca", 0.8175, 0.1381, 0.0312], ["Ca", 0.9533, 0.3417, 0.6855], ["Si", 0.2584, 0.93, 0.0761], ["Ca", 0.5501, 0.9534, 0.0547], ["Ca", 0.3641, 0.9181, 0.8148], ["Ca", 0.0656, 0.5179, 0.3727], ["O", 0.0093, 0.6815, 0.7037], ["O", 0.1992, 0.7654, 0.8251], ["N", 0.1969, 0.2809, 0.0871], ["Si", 0.0423, 0.0507, 0.3868], ["Ca", 0.4338, 0.4814, 0.7767], ["O", 0.2988, 0.7433, 0.2997], ["N", 0.9189, 0.764, 0.9935], ["Ca", 0.6373, 0.4913, 0.2376], ["N", 0.8497, 0.9743, 0.8778], ["N", 0.5378, 0.7235, 0.0434], ["O", 0.8674, 0.5625, 0.3273], ["Si", 0.5519, 0.7524, 0.9036], ["O", 0.7683, 0.3851, 0.6383], ["Ca", 0.2421, 0.3635, 0.5999], ["Si", 0.0474, 0.1169, 0.6131], ["O", 0.864, 0.7708, 0.2389], ["O", 0.5328, 0.1548, 0.0599], ["Si", 0.862, 0.9017, 0.0006], ["Ca", 0.316, 0.5747, 0.4071], ["O", 0.171, 0.5201, 0.6914], ["O", 0.6863, 0.2863, 0.9623], ["Ca", 0.8162, 0.5355, 0.5086], ["Si", 0.3768, 0.0428, 0.2782], ["Si", 0.7983, 0.6868, 0.3176], ["O", 0.6235, 0.4572, 0.7783], ["O", 0.6802, 0.8565, 0.6117], ["O", 0.4129, 0.3061, 0.6798], ["O", 0.7942, 0.0903, 0.6973], ["N", 0.2757, 0.0232, 0.1813]]}, "run_times": ["r²SCAN and HSE06 on the channel's crystal in our DFT code (4 atoms): 11 s on 16 vCPUs (Intel Xeon).", "melt, quench and vibrations of the glass with PET-MAD, 6 runs (116 atoms): 1,782 to 2,125 s each on 4 vCPUs (AMD EPYC).", "r²SCAN relaxation of the glass in our DFT code, 6 runs (116 atoms): 128 to 1,029 s each on 16 vCPUs (AMD EPYC, Intel Xeon).", "levels of the glass in our DFT code, once with HSE06 and twice with dielectric-dependent PBE0, 6 runs (116 atoms): 261 to 667 s each on 16 vCPUs (AMD EPYC, Intel Xeon).", "melt and quench of the insulator on the channel with PET-MAD, 10 runs (300 atoms): 845 to 1,968 s each on 16 vCPUs (AMD EPYC, Intel Xeon).", "r²SCAN relaxation of the stack in our DFT code, 10 runs (390 atoms): 412 to 1,618 s each on 16 vCPUs (AMD EPYC, Intel Xeon)."]}